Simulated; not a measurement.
{"formula": "Ca3Pd4Bi2", "space_group": "C2/m", "property": "orbital make-up of the electronic states", "method": {"name": "r²SCAN, with Löwdin's projections of the states", "program": "our DFT code", "known_error": "In our tests on 61 crystals, our DFT code and VASP agreed within 0.05 eV on a centre and 1 point on a share nine times in ten, but another choice of orbitals often changes a share by 10 to 60% of itself, and typically moves a centre by 0.1 eV, or by 0.3 for an early metal's d and 0.7 for a metal's p."}, "notes": ["Our DFT code projects the states on free atoms' orbitals, made orthogonal by Löwdin's method, and our own script averages over energy, so counts and shares are approximate.", "A shell's centre is the mean energy of the middle 80% of its filled states, over all its element's atoms, and its marks are the means around their 10% and 90% points. Its count includes its share of the bonds, so a formally empty shell has one too.", "Energies are from the Fermi level, and states are counted down to −12 eV, or −17 for Bi 6s and Bi 6p. A shell may have gaps between its marks, so its centre is a mean and needn't be a level. Weight in a distant band can pull a mark far out, and the centre too.", "Densities of states are of both spins, and are converged to about 5%, except beside narrow peaks and in dips. Those at the Fermi level are averaged over about 0.1 eV, so beside a steep edge they take in its tail.", "The rest of the states lies in shells that aren't named, such as most elements' outer s, or in no orbital, as between the atoms. Most metals' empty p shells aren't projected on, so their neighbours' counts and shares take in part of that weight.", "The empty d shell of Ca is projected on for the shares, and not for the counts.", "The d shell of Ca is wide enough to take in part of the neighbours' states, so its weight at the Fermi level can be too high.", "These states are calculated without spin–orbit coupling, which would split Bi 6p."], "values": {"filled_shells": {"Pd 4d": {"electrons_per_atom": 9.6, "centre_eV": -2.81, "lower_mark_eV": -4.2, "upper_mark_eV": -1.6}, "Bi 6s": {"electrons_per_atom": 1.8, "centre_eV": -11.33, "lower_mark_eV": -11.7, "upper_mark_eV": -6.0}, "Bi 6p": {"electrons_per_atom": 4.0, "centre_eV": -2.95, "lower_mark_eV": -5.1, "upper_mark_eV": -0.5}}, "states_at_the_fermi_level_per_eV_per_atom": 0.26, "mean_states_per_eV_per_atom_in_ranges_from_the_fermi_level": {"−1.5 to 0 eV": 0.55, "−0.3 to 0 eV": 0.42, "0 to 0.3 eV": 0.21, "0 to 1.5 eV": 0.36}, "shares_at_the_fermi_level_percent": {"Bi 6p": 33, "Pd 4d": 32, "Ca 3d": 19, "Bi 6s": 1, "the rest": 15}, "states_at_the_fermi_level_per_eV_per_atom_of_its_element": {"Ca 3d": 0.15, "Pd 4d": 0.18, "Bi 6s": 0.013, "Bi 6p": 0.38}}, "structure": {"cell": {"a": 10.243, "b": 4.655, "c": 8.961, "beta": 95.24}, "sites": [["Ca", "2a", 0, 0, 0], ["Ca", "4i", 0.3696, 0, 0.6104], ["Pd", "4i", 0.0803, 0, 0.626], ["Pd", "4i", 0.2661, 0, 0.912], ["Bi", "4i", 0.3299, 0, 0.2216]], "relaxed_in": "r²SCAN", "starting_structure": "a calculated one from the Alexandria database"}, "ground_state": {"method": "r²SCAN", "program": "our DFT code", "energy_above_hull_meV_per_atom": 78, "magnetic_order": "none"}, "notes_on_the_results": {"notes": ["Within 1.5 eV of the Fermi level the density of states, per eV and atom and averaged over about 0.1 eV, is highest (0.68) at −0.85 eV. Within 1.5 eV of the Fermi level it is lowest (0.21) at +0.25 eV."]}, "run_times": {"this_property": ["Our DFT code, r²SCAN single point with density of states, 2 runs (9 atoms, 324 k-points, 2,048-point k-mesh for the density of states): 43 to 49 s each on 16 vCPUs (AMD EPYC).", "Of these, the runs added for the analysis of the shells (methods run: r²SCAN) used 13 vCPU-minutes.", "Of these, the runs added for the analysis of the Fermi level (methods run: r²SCAN) used 11 vCPU-minutes.", "A calculation may also rest on runs that weren't added for it."]}}